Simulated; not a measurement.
{"formula": "Sc2Mg3Ag2Au", "space_group": "P-4m2", "property": "plasma frequency and Fermi velocity", "method": {"name": "r²SCAN", "program": "The DFT code and BoltzTraP2 26.3.1", "known_error": "In our tests on 28 metals, its plasma frequencies missed the measured ones by 13% in the median and were mostly too high, most of all in the magnets Fe and FeSn, at 1.7 and 2.6 times the measured."}, "notes": ["BoltzTraP2 interpolated the bands from 840 irreducible k-points. The sums over the Fermi surface are at 300 K, without spin–orbit coupling. The plasma frequency is Drude's, unscreened. All electrons are taken to have one mean free path λ, which isn't calculated. Correlations that make electrons heavier are left out."], "structure": {"cell": {"a": 4.759, "c": 6.845}, "sites": [["Sc", "2g", 0, 0.5, 0.2691], ["Mg", "1a", 0, 0, 0], ["Mg", "2g", 0, 0.5, 0.7434], ["Ag", "1b", 0.5, 0.5, 0], ["Ag", "1d", 0, 0, 0.5], ["Au", "1c", 0.5, 0.5, 0.5]], "relaxed_in": "r²SCAN", "starting_structure": "a calculated one from the Open Quantum Materials Database"}, "values": {"plasma_frequency_eV": 4.55, "rms_fermi_velocity_1e5_m_per_s": 5.44, "resistivity_times_mean_free_path_1e-16_ohm_m2": 14.0, "lowest_plasma_frequency_eV": 4.02, "highest_plasma_frequency_eV": 4.79, "resistivity_times_mean_free_path_along_best_axis_1e-16_ohm_m2": 12.9, "resistivity_times_mean_free_path_along_worst_axis_1e-16_ohm_m2": 16.6}, "ground_state": {"method": "r²SCAN", "program": "dft", "energy_above_hull_meV_per_atom": 42, "magnetic_order": "none"}, "notes_on_the_results": {"notes": ["The plasma frequency is 4.79 eV in the ab plane and 4.02 along c, with a root mean square of 4.55. On their own k-mesh, these sums have 0.52 states per eV and atom at the Fermi level.", "The resistivity times λ is 12.9 × 10⁻¹⁶ Ω m² in the ab plane and 16.6 along c, with a harmonic mean of 14.0."]}, "run_times": {"this_property": ["r²SCAN single point with band energies, 2 runs (8 atoms, 256 k-points): 23 s (bands at 60 k-points) and 26 s (bands at 144 k-points) on 4 vCPUs (AMD EPYC).", "r²SCAN single point with band energies, 5 runs (8 atoms, 256 k-points): from 13 s (bands at 320 k-points) to 19 s (bands at 840 k-points) on 16 vCPUs (AMD EPYC), summing to 82 s.", "BoltzTraP2, band interpolation and Boltzmann transport, 4 runs (8 atoms, 6 bands): from 6 s (60 irreducible k-points) to 9 s (840 irreducible k-points) on 4 vCPUs (AMD EPYC), summing to 29 s.", "Together these used 27 vCPU-minutes."]}}